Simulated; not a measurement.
{"film": "amorphous InGaZnO₄", "defect": "one added H", "method": "Plane-wave PAW DFT in VASP 6.6.1, with the potentials In_d, Ga_d_GW, Zn, O and H, at 450 eV, in a periodic amorphous cell of about 72 metal atoms, made self-consistent at the one k-point (¼, ¼, ¼). Each run begins with a rough one in PBEsol, which in a charged cell gives a BRMIX warning, as it starts from neutral atoms. Every run is a single point at a structure that r²SCAN relaxed in our DFT code, in a cell that a learned potential had quenched. A defect's structure is a minimum from a search about one site. It needn't be the lowest there, nor its charge the stable one. The cell has one defect for about 100 O, and a uniform background cancels any charge. Its O are matched to the perfect film's by the least movement, which also names any vacant site, and a distance from the defect is from the nearest of that site and its H. r²SCAN and LAK are meta-GGAs, and HSE06 is a screened hybrid. A shift is a core electron's binding energy, as XPS sees it, less its element's mean in the perfect cell. An initial-state shift has no hole, and is that of the depth of r²SCAN's 1s level, for the metals too. A shift with the hole comes from the cost in total energy of taking an electron from one atom's O 1s, In 3d, Ga 2p or Zn 2p shell and out of the cell, while the valence electrons relax, without spin, and the atoms and the other core electrons are held. That cost less the 1s level's depth is set against its mean over eight O, or two atoms of that metal, drawn at random from the perfect cell, and the difference is added to the initial-state shift. A defect's cell is aligned with the perfect one on the levels of the half of the atoms that lie furthest from the defect. The atoms described are any hydroxyl's O, the nearest metal to any H on metal and, where electrons are trapped, the nearby metal or pair of metals whose spheres gain most s electrons in r²SCAN. Beside an H, those must also match the metals that hold the electrons in our DFT code. If that leaves no O or no metal, the most changed one is added, which is that within 4 Å whose 1s level the defect moves most, up or down. In, Ga and Zn count as bonded to O within 2.65, 2.35 and 2.5 Å, and to H within 2.45, 2.2 and 2.25, and H to O within 1.3.", "film's_making": "The film is modelled by 8 cubic, periodic and stoichiometric cells of 168 atoms, with no surface and no hydrogen of their own. A learned potential cooled each from a melt, at 10 K/ps from 1,900 to 700 K, at no pressure. r²SCAN relaxed the cells to zero pressure, though a cube keeps a shear stress of about 1 GPa, and aged them: it put a vacancy (neutral, and +2) or a proton at each O, or a hydride beside each metal atom, relaxed, undid that and relaxed again, and kept any form that was over 0.04 eV lower with no O–O or metal–metal bond. A wider search can still find lower ones. A sputtered or ALD film isn't made so, and its structure may differ.", "known_errors": "An initial-state shift can have the wrong sign beside a defect: in our first 450 or so defects, r²SCAN's hole added 0.4 to 1.0 eV at a hydroxyl, and took 0.3 to 1.0 eV from a metal with trapped electrons, 0.2 ± 0.1 from a hydride's metal and 0.1 ± 0.2 from an O beside a vacancy. Beside a charged defect that was alone, with no free carriers, the shifts would be roughly 0.2 eV higher for each positive charge and lower for each negative one, which can be 100% of them, and that isn't added. The few drawn atoms leave the zero of the shifts with a hole unsure by about 0.04 eV, or 8% of a shift of 0.5 eV. In five defects' cells, a cutoff of 600 eV or four k-points moved r²SCAN's shifts by at most 0.01 eV, or 2% of their mean size. Between gases, such shifts were within about 5% of those of PySCF with all electrons, though each metal had only two or three gases. No larger cell was tried, and no second code has repeated a film.", "lab_check": "Against hydroxyls' measured O 1s shifts in eight crystalline hydroxides and oxyhydroxides, r²SCAN's were 14% (0.16 eV) off on average, mostly too small, which passes our bar of 25%. LAK's and HSE06's were 12% off. In amorphous InGaZnO₄, ZnGa₂O₄ and ZnAl₂O₄, seven separations of O 1s from a metal's line, less the same in that metal's own oxide, were 92% (0.23 eV) off in r²SCAN, which misses that bar, though the sources themselves scatter by 0.1 to 0.3 eV. The shifts of metal–metal bonds in GaSe and InSe had the right sign and were 33% too small, but are too few for a test. No shift at a vacancy or a hydride was checked.", "series": "XPS shifts: added H atoms in amorphous InGaZnO₄", "cell": {"name": "cell 6, site 166", "atoms_with_no_defect": "In24 Ga24 Zn24 O96", "side_Å": 12.75, "film's_density_g/cm³": 5.84}, "charge": "−1", "hydrogen_is": "H on metal", "atoms_within_4_Å_of_the_defect_or_described_below,_by_their_numbers_in_this_cell,_xyz_in_Å": "H 168: 0.00 0.00 0.00; In 6: 0.85 -1.22 1.15; Ga 26: -0.86 1.35 1.12; O 115: 0.56 0.81 2.29; O 159: -1.08 2.25 -0.52; O 162: 0.52 -2.47 -0.54; Zn 54: 0.00 1.70 -2.01; O 78: -2.39 0.31 1.16; O 90: 2.84 -0.36 1.13; O 121: 2.00 1.52 -1.84; Ga 33: -2.88 -1.17 0.19; O 98: -0.94 0.30 -3.11; Zn 69: -1.02 -1.64 -2.74; Zn 53: 3.29 0.58 -0.52; Ga 38: 1.69 -2.26 -1.92; O 144: -2.74 -1.23 -1.62; O 89: -0.06 -1.80 2.97; O 126: -2.08 -2.67 0.80; Zn 64: 2.40 1.53 2.35; O 136: 3.12 -1.10 -1.70; O 129: -1.28 2.95 2.05", "about_this_form": ["This form came from a search for H on metal, which usually isn't the lowest at this charge: in r²SCAN a hydroxyl beside a metal–metal bond is often lower."], "atoms": [{"line": "O 1s of atom 115", "is": "the most changed O within 4 Å", "neighbours_(and_how_many_O_each_metal_has)": "Ga at 1.92 Å (4 O), Zn at 1.98 Å (5 O), In at 2.23 Å (5 O), In at 2.35 Å (5 O)", "from_the_defect_Å": 2.49, "in_the_perfect_film": "Ga at 1.85 Å (4 O), Zn at 2.05 Å (5 O), In at 2.17 Å (5 O), In at 2.42 Å (5 O)", "moved_from_there_Å": 0.21, "initial-state_shift_in_r²SCAN_eV": -0.32, "of_which_the_change_from_the_perfect_film_eV": -0.52, "shift_with_the_hole_eV": {"r²SCAN": -0.45, "LAK": -0.46, "HSE06": -0.47}}, {"line": "In 3d of atom 6", "is": "the nearest metal to an H on metal", "neighbours": "O at 2.12, 2.13, 2.16, 2.35 and 2.48 Å; H at 1.88 Å; nearest metal Ga at 3.08 Å", "from_the_defect_Å": 1.88, "in_the_perfect_film": "O at 2.06, 2.10, 2.15, 2.17 and 2.27 Å; nearest metal Ga at 3.03 Å", "moved_from_there_Å": 0.17, "initial-state_shift_in_r²SCAN_eV": 0.09, "of_which_the_change_from_the_perfect_film_eV": -0.27, "shift_with_the_hole_eV": {"r²SCAN": -0.04, "LAK": -0.04, "HSE06": -0.04}}], "other_atoms_within_4_Å": {"columns": "the atom (and its neighbours), its distance from the defect in Å, its initial-state shift in r²SCAN, and the change in that from the perfect film, in eV", "rows": ["Ga 26 (4 O and 1 H, was 4 O) 1.95 -0.35 0.12", "O 159 (GaZn2) 2.55 -0.64 0.10", "O 162 (In2Ga, was InGaZn) 2.58 -0.25 -0.43", "Zn 54 (4 O) 2.63 -0.26 0.06", "O 78 (InGa2) 2.67 -0.38 -0.17", "O 90 (InGaZn2) 3.07 -0.08 -0.02", "O 121 (InZn3) 3.11 -0.09 0.01", "Ga 33 (4 O) 3.12 -0.29 -0.08", "O 98 (InZn3) 3.26 0.04 -0.04", "Zn 69 (5 O, was 4 O) 3.35 -0.14 0.15", "Zn 53 (5 O) 3.39 -0.11 0.12", "Ga 38 (4 O) 3.41 0.00 0.12", "O 144 (InGaZn) 3.41 -0.38 -0.10", "O 89 (In3) 3.47 -0.06 -0.19", "O 126 (InGaZn) 3.48 -0.34 -0.15", "Zn 64 (5 O) 3.69 0.01 -0.07", "O 136 (Ga2Zn2) 3.72 0.34 0.34", "O 129 (InGaZn2) 3.82 -0.39 -0.11"]}, "initial-state_shifts_in_r²SCAN_of_the_cell's_96_O": {"mean_change_from_the_perfect_film_of_the_12_within_4_Å_eV": -0.11, "greatest_eV": {"here": 0.81, "at_the_same_sites_in_the_perfect_film": 0.78}, "number_over_+0.8_eV": {"here": 1, "at_the_same_sites_in_the_perfect_film": 0}}, "rough_addition_to_the_shifts_beside_the_defect_if_it_were_alone,_with_no_background_or_free_carriers,_as_a_point_charge_in_the_film's_calculated_static_permittivity_eV": -0.2, "mean_seconds_for_one_hole_on_16_vCPUs,_with_the_last_two_starting_from_r²SCAN's_orbitals": {"the start in PBEsol": 240, "r²SCAN": 415, "LAK": 480, "HSE06": 2893}, "run_times": ["r²SCAN ground state, with core levels and field gradients, in VASP, 2 runs (168 to 169 atoms): 497 to 892 s each on 16 vCPUs (AMD EPYC, Intel Xeon).", "single points with a core hole in r²SCAN, then LAK, then HSE06, in VASP, 2 runs (169 atoms): 3,591 to 4,470 s each on 16 vCPUs (AMD EPYC).", "LAK ground state, with core levels and field gradients, in VASP (169 atoms): 1,138 s on 16 vCPUs (AMD EPYC).", "HSE06 ground state, with core levels and field gradients, in VASP (169 atoms): 4,365 s on 16 vCPUs (AMD EPYC)."]}